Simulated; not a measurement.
{"formula": "Al(NO3)(SeO4)·7H2O", "space_group": "P-1", "property": "effective masses", "method": {"name": "r²SCAN+rVV10 without spin–orbit coupling or phonons, as the bare bands' conductivity masses, averaged over each edge's carriers at 300 K", "program": "The DFT code and BoltzTraP2 26.3.1"}, "notes": ["A carrier's mass is the harmonic mean over directions.", "The distance to the next band is the least at one k-point, among the states within 0.1 eV of the edge.", "A density-of-states mass gives the effective density of states at 300 K, and can lie under the conductivity mass where a band isn't parabolic.", "Values are capped at 50 mₑ. A heavier mass is only rough, and the interpolation's noise can make it far too light.", "Coordinates of k are in the reciprocal axes of the conventional cell.", "The remaining notes are on the crystal's structure and ground state.", "In a crystal of molecules, the gap in r²SCAN+rVV10 was typically 35 to 45% narrower than by G₀W₀ in our tests."], "structure": {"cell": {"a": 5.978, "b": 7.777, "c": 12.106, "alpha": 91.19, "beta": 101.79, "gamma": 96.27}, "sites": [["N", "2i", 0.2009, 0.2538, 0.4568], ["H", "2i", 0.0966, 0.053, 0.1302], ["H", "2i", 0.1331, 0.9838, 0.8196], ["H", "2i", 0.1374, 0.4925, 0.9191], ["H", "2i", 0.1523, 0.3099, 0.9793], ["H", "2i", 0.1705, 0.5029, 0.3515], ["H", "2i", 0.1957, 0.2338, 0.6484], ["H", "2i", 0.2223, 0.0034, 0.356], ["H", "2i", 0.2785, 0.8327, 0.4247], ["H", "2i", 0.2779, 0.3911, 0.7422], ["H", "2i", 0.3094, 0.6519, 0.576], ["H", "2i", 0.3136, 0.4941, 0.2556], ["H", "2i", 0.3207, 0.8441, 0.6147], ["H", "2i", 0.3381, 0.7637, 0.0703], ["H", "2i", 0.464, 0.8929, 0.1779], ["Al", "2i", 0.0895, 0.7549, 0.2181], ["Se", "2i", 0.4547, 0.7457, 0.848], ["O", "2i", 0.01, 0.0382, 0.8457], ["O", "2i", 0.0662, 0.371, 0.9159], ["O", "2i", 0.1709, 0.2001, 0.3561], ["O", "2i", 0.1785, 0.2802, 0.7239], ["O", "2i", 0.1836, 0.5468, 0.2764], ["O", "2i", 0.2068, 0.4125, 0.4789], ["O", "2i", 0.2248, 0.1491, 0.534], ["O", "2i", 0.2528, 0.8805, 0.3476], ["O", "2i", 0.279, 0.1994, 0.0829], ["O", "2i", 0.287, 0.691, 0.9371], ["O", "2i", 0.2958, 0.7667, 0.5484], ["O", "2i", 0.3498, 0.7913, 0.1518], ["O", "2i", 0.365, 0.9146, 0.7784], ["O", "2i", 0.4429, 0.5808, 0.7586]], "relaxed_in": "r²SCAN+rVV10", "starting_structure": "a calculated one from the Materials Project"}, "values": {"electron_mass_mₑ": 12, "electron_masses_by_direction_mₑ": {"at 3° from the normal to the ac plane": 4.5, "at 2° from a": 26, "normal to the ab plane": "over 50"}, "electron_density_of_states_mass_mₑ": 9.7, "effective_density_of_conduction_states_at_300_K_per_cm3": 7.6e+20, "conduction_bottom_at": "Γ", "distance_to_the_next_conduction_band_eV": 0.05, "hole_mass_mₑ": "over 50", "hole_masses_by_direction_mₑ": {"at 4° from b": 34, "at 11° from a": "over 50", "normal to the ab plane": "over 50"}, "hole_density_of_states_mass_mₑ": 21, "effective_density_of_valence_states_at_300_K_per_cm3": 2.3e+21, "valence_top_at": "zone-boundary point k = (0, 0.5, −0.5)", "distance_to_the_next_valence_band_eV": 0.0}, "ground_state": {"method": "r²SCAN+rVV10", "program": "dft", "energy_above_hull_meV_per_atom": 0, "magnetic_order": "none"}, "notes_on_the_results": {"notes": ["Electrons, whose edge lies at Γ: 4.53 mₑ at 3° from the normal to the ac plane, 25.8 at 2° from a and 810 normal to the ab plane, with a harmonic mean of 11.5. Their density-of-states mass, with all bands and valleys, is 9.75 mₑ. At the edge's own wavevector, the next band lies 0.12 eV higher. Among the states within 0.1 eV of the edge, that vertical distance falls to about 0.05 eV.", "Holes, whose edge lies at the zone-boundary point k = (0, 0.5, −0.5): 33.6 mₑ at 4° from b, 92 at 11° from a and 2600 normal to the ab plane, with a harmonic mean of 73. Their density-of-states mass, with all bands and valleys, is 20.6 mₑ. At the edge's own wavevector, the next band lies 0.09 eV lower. Among the states within 0.1 eV of the edge, that vertical distance falls to zero."], "on_the_method": {"known_error": "We have no test on crystals of molecules or on bands as narrow as its electrons' and holes', whose masses depend strongly on the functional, and whose real carriers often hop as small polarons."}}, "run_times": {"this_property": ["r²SCAN+rVV10 single point with band energies, 5 runs (62 atoms, 24 k-points): from 18 s (bands at 21 k-points) to 72 s (bands at 320 k-points) on 16 vCPUs, summing to 3.0 min.", "BoltzTraP2, band interpolation and Boltzmann transport (62 atoms, 5 bands, 312 irreducible k-points): 5 s on 4 vCPUs (Intel Xeon).", "Together these used 48 vCPU-minutes."]}}